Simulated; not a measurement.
{"material": "amorphous HfAl₂O₅", "defect": "S in place of Al", "method": "These results are calculated by density functional theory, in the hybrid HSE06 unless a key names another functional. The film is modelled by 6 periodic cells, with no surface, which were chosen from 8 for a low energy and a wide gap. First the learned potential PET-MAD-S 1.6 quenched them from the melt at about 70 K/ps, with springs to keep hot anions from pairing. r²SCAN then aged each by keeping whichever of over 100 local disturbances lowered it, and r²SCAN+rVV10 relaxed it to zero stress. Plain r²SCAN then relaxed its atoms once more. Each site is a random Al atom of a cell. The film only relaxes about the defect, and isn't melted or annealed with it, so an impurity that was there during growth may be bonded otherwise. Our plane-wave PAW DFT code relaxed each charge at fixed volume and spin, first in r²SCAN (500 eV) from distorted starts and from the neighbouring charges' structures, and then in HSE06 (450 eV) from the best of those, at the k-point (¼, ¼, ¼), with Γ too for the band edges. Spin–orbit coupling and zero-point motion are left out. Charged cells have Kumagai and Oba's correction, and vertical levels that of Gake et al., both in our own code, with the film's dielectric constants from perturbation theory in r²SCAN, at Γ in one to three of its cells.", "known_error": "In our tests, mostly on vacancies, H and main-group guests in oxides and nitrides, a site's thermodynamic level in HSE06 moved by 0.05 eV in VASP at the same structures (root mean square), by 0.2 in a cell four times as large, and by 0.2 with 60% more starts, which moved a mean of six sites by 0.1. Most hardly moved, and a few by 1 eV or more. Those starts moved HSE06's vertical levels by 0.4 eV, and formation energies in both HSE06 and r²SCAN by 0.2, apart from two sites in Si₃N₄. Where we compared them, HSE06's gaps of such cells lay from about 1.5 eV under measured ones (SiO₂ and AlN) to about 1 over (Nb₂O₅), so whether a level near an edge is in a real film's gap isn't settled.", "check_against_measurements": "In HSE06, eleven vertical levels in amorphous oxides were 0.9 eV from measured absorption, photoemission and detrapping energies (root mean square), which misses our bar of 0.6, though an absorption also has the attraction that these leave out. The error in a change was 1.2 eV, against 2.1 for predicting none. HSE06's thermodynamic levels in two silicate glasses failed against redox potentials in melts: under 80% of pairs were in order, and changes were worse than predicting none. A melt compensates each charge and these cells don't, and the errors follow the defect's charge, by about 1 eV for each unit.", "definitions": "A level is the Fermi level at which two relaxed charges are equal in energy, whatever barrier lies between them. A vertical level keeps the atoms of its first charge, and has no attraction between electron and hole. Each method's edges are its own highest filled and lowest empty levels of the same cell with nothing added. They can be tail states, and they and the film's own traps can lie on the miscoordinated atoms that a fast quench leaves. U is the level at which a charge gains an electron less that at which it loses one. It is given only at sites where every carrier is on or beside the defect, and the spin on the S changes in both steps with no bond between anions made or broken, so its mean needn't be the difference of the mean levels. A carrier counts as spread if under about half of it lies in a sphere of 15 atoms' volume. So small a cell can't hold a shallow, hydrogen-like state. A state with no unpaired electron is spin-restricted. Each method has its own state of each charge, which is the lowest that it found, except that one with a spread carrier has to be 0.7 eV lower to count, and one with a carrier trapped elsewhere 0.5 eV. Charges that weren't tried can be lower, as the film itself can trap further carriers. A bond is any contact within 0.45 Å of the covalent radii's sum that no third atom bridges at over 80°. Formation energies have the Fermi level at the method's own valence edge, and exchange atoms with orthorhombic S₈ and fcc Al. They leave out what the glass itself gained, where undoing the defect shows a gain. If the S held all the change, its formal valence would be the charge plus 3. An atom's spin or share is that in its Voronoi cell.", "charges_tried": ["+3", "+2", "+1", "0"], "site": "2 of 6", "place_angstrom": [5.43, 4.01, 4.84], "bonds_of_the_Al_that_was_there_in_r2scan": "O at 1.83, O at 1.88, O at 1.89, O at 1.95, O at 2.06, O at 2.07 Å", "the_host_cells_atoms_by_number_of_bonds_in_r2scan": {"Al": {"4": 13, "5": 8, "6": 7}, "Hf": {"6": 6, "7": 7, "8": 1}, "O": {"2": 2, "3": 49, "4": 19}}, "structure_before_relaxing_made_from_the_r2scan_host": {"lattice_angstrom": [[10.732, -0.236, -0.228], [-0.23, 10.615, 0.02], [-0.227, 0.023, 10.949]], "positions_angstrom": {"Al1": [4.7, 9.43, 9.65], "Al2": [2.92, 1.14, 8.83], "Al3": [5.49, 3.4, 0.52], "Al4": [5.31, 6.59, 3.25], "Al5": [2.24, 4.52, 8.93], "Al6": [5.73, 9.26, 7.14], "Al7": [6.22, 8.2, 0.74], "Al8": [2.58, 7.55, 4.81], "Al9": [5.25, 9.54, 4.17], "Al10": [9.05, 7.23, 0.06], "Al11": [7.95, 2.32, 3.15], "Al12": [4.5, 2.11, 3.25], "Al13": [7.86, 7.38, 3.32], "Al14": [5.04, 6.18, 6.59], "Al15": [5.91, 1.43, 9.15], "Al16": [9.43, 2.27, 7.7], "Al17": [-0.6, 1.37, 5.15], "Al18": [4.65, 0.27, 1.13], "Al19": [2.67, 4.89, 3.55], "Al20": [5.08, 3.78, 8.22], "Al21": [10.55, 3.86, 3.59], "Al22": [0.62, 2.43, 10.45], "Al23": [8.09, 4.91, 1.52], "Al24": [1.06, 1.83, 2.57], "Al25": [8.66, 4.99, 9.36], "Al26": [6.66, 6.83, 8.88], "Al27": [0.74, 5.28, 6.14], "Hf28": [8.53, -0.19, 9.1], "Hf29": [0.55, 10.45, 7.16], "Hf30": [2.9, 3.01, 6.3], "Hf31": [6.69, 1.67, 5.87], "Hf32": [3.79, 6.57, 0.07], "Hf33": [2.6, 7.97, 8.03], "Hf34": [10.46, 7.96, 4.89], "Hf35": [9.47, 9.7, 1.72], "Hf36": [1.23, 9.52, 10.48], "Hf37": [2.37, 10.08, 3.18], "Hf38": [0.43, 5.35, 0.76], "Hf39": [8.85, 2.06, 0.38], "Hf40": [9.8, 7.6, 8.19], "Hf41": [8.47, 5.2, 6.17], "O42": [7.37, 1.32, 10.04], "O43": [5.61, 3.12, 9.79], "O44": [8.56, 1.0, 2.12], "O45": [9.34, 3.96, -0.15], "O46": [6.26, 10.12, 8.63], "O47": [1.96, 6.53, 0.77], "O48": [9.52, 6.05, 1.44], "O49": [4.96, 7.33, 1.59], "O50": [9.13, 8.64, 3.42], "O51": [10.24, 9.81, 8.72], "O52": [1.07, 6.51, 4.94], "O53": [5.51, 7.72, 10.0], "O54": [2.69, 1.59, 3.19], "O55": [4.2, 3.96, 3.42], "O56": [10.38, 6.22, 6.79], "O57": [1.9, 4.11, 4.96], "O58": [4.45, 4.78, 0.48], "O59": [4.18, 9.16, 7.9], "O60": [0.35, -0.11, 5.1], "O61": [10.02, 4.21, 5.24], "O62": [8.95, 3.92, 7.9], "O63": [4.89, 0.15, 2.99], "O64": [1.16, 4.1, 10.24], "O65": [5.64, 5.45, 8.22], "O66": [8.44, 1.53, 4.71], "O67": [5.61, 9.82, 0.44], "O68": [3.46, 6.46, 3.61], "O69": [-0.24, 8.7, 0.62], "O70": [7.01, 5.95, 2.56], "O71": [1.09, 4.65, 2.64], "O72": [3.33, 3.12, 8.55], "O73": [2.4, 1.25, 7.08], "O74": [1.44, 8.68, 6.45], "O75": [8.18, 8.29, 9.41], "O76": [8.15, 6.2, 7.97], "O77": [7.16, 3.35, 1.19], "O78": [6.3, 2.51, 3.73], "O79": [7.91, 8.2, 1.21], "O80": [7.03, 3.76, 5.82], "O81": [9.57, 8.8, 6.56], "O82": [0.73, 0.12, 2.37], "O83": [0.29, 2.5, 1.15], "O84": [4.73, 2.02, 1.36], "O85": [9.45, 0.06, -0.01], "O86": [5.92, 10.25, 5.67], "O87": [3.42, 6.95, 6.39], "O88": [2.99, 6.09, 9.05], "O89": [5.65, 2.14, 7.56], "O90": [9.93, 6.18, 9.88], "O91": [-0.16, 1.77, 6.82], "O92": [1.49, 4.33, 7.38], "O93": [4.53, 2.18, 5.2], "O94": [6.24, 8.18, 3.67], "O95": [9.89, 1.83, 9.33], "O96": [4.4, 0.63, 9.7], "O97": [8.98, 3.76, 2.75], "O98": [2.82, 10.04, 1.22], "O99": [1.99, 10.06, 8.61], "O100": [8.11, 1.12, 7.39], "O101": [6.15, 7.59, 7.14], "O102": [7.46, 5.95, 10.43], "O103": [1.76, 1.18, 10.21], "O104": [3.13, 8.56, 10.18], "O105": [1.31, 8.53, 3.74], "O106": [0.9, 7.92, 9.18], "O107": [0.13, 2.37, 3.92], "O108": [3.63, 9.02, 4.52], "O109": [5.69, 5.81, 4.9], "O110": [8.69, 6.62, 4.74], "O111": [4.43, 4.34, 6.48], "S112": [5.43, 4.01, 4.84]}}, "gap_in_hse06_ev": 5.89, "gap_in_r2scan_ev": 4.81, "levels": [{"charges": "+3/+2", "above_valence_edge_in_hse06_ev": 3.22, "below_conduction_edge_in_hse06_ev": 2.67, "above_valence_edge_in_r2scan_ev": 2.09}, {"charges": "+2/+1", "above_valence_edge_in_hse06_ev": 0.8, "below_conduction_edge_in_hse06_ev": 5.09, "above_valence_edge_in_r2scan_ev": 0.06}, {"charges": "+1/0", "above_valence_edge_in_hse06_ev": 3.48, "below_conduction_edge_in_hse06_ev": 2.41, "above_valence_edge_in_r2scan_ev": 2.45}, {"charges": "+3/+1", "above_valence_edge_in_hse06_ev": 2.01, "below_conduction_edge_in_hse06_ev": 3.88, "above_valence_edge_in_r2scan_ev": 1.07}], "vertical_levels": [{"from_charge": "+2", "to_charge": "+3", "above_valence_edge_in_hse06_ev": -0.4, "below_conduction_edge_in_hse06_ev": 6.29, "notes_on_hse06": ["Here it lies within the valence band."]}, {"from_charge": "+2", "to_charge": "+1", "above_valence_edge_in_hse06_ev": 3.22, "below_conduction_edge_in_hse06_ev": 2.67}, {"from_charge": "0", "to_charge": "+1", "above_valence_edge_in_hse06_ev": 0.38, "below_conduction_edge_in_hse06_ev": 5.5}], "u_by_charge_in_hse06_ev": {"+2": -2.42, "+1": 2.68}, "states_in_hse06": [{"charge": "+3", "unpaired_electrons": 0, "lowest_of_the_charges_tried_at_fermi_levels": "below 2.01 eV", "formation_energy_in_r2scan_ev": 2.97, "correction_included_in_hse06_ev": 1.22, "bonds_of_the_added_S": "O at 1.43, O at 1.49, O at 1.49, O at 1.50 Å", "unpaired_electrons_tried_in_either_method": [0], "starts": {"HSE06": 2, "r²SCAN": 15}, "largest_force_ev_per_angstrom": 0.036, "relaxed_positions_of_atoms_that_moved_over_0.15_angstrom": {"Al4": [5.25, 6.68, 3.01], "Al8": [2.6, 7.74, 5.03], "Al12": [4.59, 1.78, 3.36], "Al14": [5.08, 6.43, 6.86], "Al19": [2.17, 5.44, 3.73], "Al20": [5.18, 3.78, 8.42], "Al21": [10.4, 3.81, 3.57], "Hf41": [8.68, 5.33, 6.19], "O43": [5.56, 3.05, 9.92], "O49": [4.89, 7.49, 1.51], "O52": [1.24, 6.46, 4.93], "O55": [5.14, 4.22, 3.77], "O57": [2.11, 4.1, 4.89], "O58": [4.56, 4.85, 0.67], "O62": [8.81, 3.89, 7.82], "O63": [4.79, -0.04, 2.89], "O66": [8.49, 1.68, 4.81], "O71": [0.85, 4.82, 2.73], "O72": [3.47, 3.25, 8.37], "O78": [6.35, 1.84, 3.73], "O80": [6.87, 3.86, 5.49], "O89": [5.81, 2.3, 7.57], "O93": [4.47, 1.98, 5.21], "O97": [8.82, 3.74, 2.86], "O101": [6.23, 7.69, 7.28], "O109": [5.95, 5.99, 5.22], "O111": [4.6, 4.4, 6.16], "S112": [5.62, 4.54, 5.08]}}, {"charge": "+2", "unpaired_electrons": 1, "carriers": "on or beside the defect", "formation_energy_in_r2scan_ev": 5.06, "correction_included_in_hse06_ev": 0.55, "bonds_of_the_added_S": "O at 1.47, O at 1.52, O at 1.53, O at 2.13 Å", "atoms_with_most_spin": [{"atom": "S112", "spin": 0.35}, {"atom": "O111", "spin": 0.28, "from_the_added_atom_angstrom": 2.1, "bonds": "Al at 1.91, Al at 1.92, Hf at 2.06, S at 2.13 Å"}, {"atom": "O55", "spin": 0.15, "from_the_added_atom_angstrom": 1.5, "bonds": "S at 1.47, Al at 2.17 Å"}], "unpaired_electrons_tried_in_either_method": [1], "starts": {"HSE06": 2, "r²SCAN": 23}, "largest_force_ev_per_angstrom": 0.015, "relaxed_positions_of_atoms_that_moved_over_0.15_angstrom": {"Al4": [5.3, 6.53, 3.02], "Al8": [2.62, 7.73, 5.04], "Al12": [4.6, 1.76, 3.31], "Al14": [5.0, 6.24, 6.95], "Al19": [2.17, 5.45, 3.76], "Al21": [10.39, 3.81, 3.55], "Hf31": [6.65, 1.54, 5.79], "Hf41": [8.63, 5.35, 6.18], "O52": [1.24, 6.46, 4.95], "O55": [5.34, 4.43, 3.56], "O57": [2.11, 4.11, 4.9], "O58": [4.54, 4.81, 0.63], "O63": [4.8, -0.06, 2.88], "O65": [5.73, 5.43, 8.4], "O68": [3.59, 6.46, 3.72], "O71": [0.87, 4.83, 2.73], "O78": [6.36, 1.83, 3.7], "O80": [7.02, 3.8, 5.4], "O101": [6.14, 7.61, 7.31], "O109": [5.96, 5.87, 5.36], "O111": [4.39, 4.44, 6.7], "S112": [5.68, 4.42, 5.0]}}, {"charge": "+1", "unpaired_electrons": 0, "carriers": "on or beside the defect", "lowest_of_the_charges_tried_at_fermi_levels": "above 2.01 eV and below 3.48 eV", "formation_energy_in_r2scan_ev": 5.11, "correction_included_in_hse06_ev": 0.1, "bonds_of_the_added_S": "O at 1.49, O at 1.55, O at 1.65 Å", "other_minima": [{"uncorrected_energy_over_this_in_hse06_ev": 0.07, "unpaired_electrons": 0}], "unpaired_electrons_tried_in_either_method": [0, 2], "starts": {"HSE06": 3, "r²SCAN": 36}, "largest_force_ev_per_angstrom": 0.035, "relaxed_positions_of_atoms_that_moved_over_0.15_angstrom": {"Al3": [5.55, 3.34, 0.28], "Al4": [4.76, 7.32, 3.36], "Al8": [2.53, 7.75, 4.97], "Al9": [5.42, 9.79, 4.07], "Al11": [7.99, 2.1, 3.2], "Al12": [4.6, 2.08, 3.11], "Al14": [4.93, 6.15, 6.82], "Al15": [6.13, 1.39, 8.88], "Al16": [9.25, 2.3, 7.78], "Al18": [4.61, 0.37, 0.78], "Al19": [1.98, 5.44, 3.76], "Al21": [10.3, 3.77, 3.57], "Al23": [8.16, 4.77, 1.23], "Hf30": [3.05, 3.06, 6.21], "Hf31": [6.45, 1.94, 5.74], "Hf37": [2.48, 10.15, 3.02], "O42": [7.27, 1.08, 10.21], "O43": [5.89, 3.06, 9.58], "O44": [8.67, 0.87, 2.15], "O47": [2.05, 6.36, 0.83], "O54": [2.74, 1.66, 3.03], "O55": [4.99, 4.25, 2.89], "O58": [4.56, 4.75, 0.13], "O62": [9.11, 4.0, 7.94], "O63": [4.78, 0.16, 2.86], "O65": [5.6, 5.49, 8.38], "O68": [3.21, 6.57, 3.63], "O70": [7.0, 5.74, 2.49], "O71": [0.77, 4.74, 2.71], "O77": [7.15, 3.28, 1.03], "O78": [6.35, 2.0, 3.61], "O79": [7.89, 8.08, 1.31], "O80": [7.13, 3.82, 6.04], "O89": [5.26, 2.04, 7.42], "O91": [-0.37, 1.66, 6.96], "O93": [4.41, 2.23, 4.95], "O94": [6.32, 8.39, 3.47], "O97": [8.83, 3.6, 2.68], "O98": [2.79, 10.1, 1.06], "O100": [7.76, 1.37, 7.67], "O105": [1.4, 8.7, 3.86], "O108": [3.93, 8.8, 4.25], "O109": [5.63, 6.03, 4.41], "O111": [4.39, 4.46, 6.63], "S112": [6.17, 4.84, 3.59]}}, {"charge": "0", "unpaired_electrons": 1, "carriers": "on or beside the defect", "lowest_of_the_charges_tried_at_fermi_levels": "above 3.48 eV", "formation_energy_in_r2scan_ev": 7.56, "bonds_of_the_added_S": "O at 1.55, O at 1.57 Å", "atoms_with_most_spin": [{"atom": "S112", "spin": 0.61}, {"atom": "O80", "spin": 0.14, "from_the_added_atom_angstrom": 1.6, "bonds": "S at 1.57, Hf at 2.22, Hf at 2.41 Å"}, {"atom": "O109", "spin": 0.11, "from_the_added_atom_angstrom": 1.5, "bonds": "S at 1.55, Al at 1.98, Al at 2.16 Å"}], "unpaired_electrons_tried_in_either_method": [1], "starts": {"HSE06": 1, "r²SCAN": 26}, "largest_force_ev_per_angstrom": 0.039, "relaxed_positions_of_atoms_that_moved_over_0.15_angstrom": {"Al4": [5.28, 6.66, 3.08], "Al14": [4.96, 6.14, 6.81], "Al27": [0.91, 5.25, 6.09], "Hf30": [3.06, 3.0, 6.27], "Hf31": [6.52, 1.61, 5.76], "Hf41": [8.75, 5.33, 6.25], "O55": [4.09, 3.9, 3.08], "O57": [2.06, 4.17, 4.98], "O58": [4.55, 4.81, 0.35], "O63": [4.85, 0.0, 2.91], "O65": [5.71, 5.45, 8.35], "O78": [6.3, 2.12, 3.7], "O80": [7.1, 3.95, 5.71], "O93": [4.44, 1.98, 5.16], "O111": [4.38, 4.41, 6.71], "S112": [6.07, 4.41, 4.62]}}]}